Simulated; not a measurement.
{"formula": "C20H22CuO4", "space_group": "P-1", "property": "Bader charges", "method": {"name": "r²SCAN+rVV10, with Bader's analysis of the density", "program": "our DFT code", "known_error": "In our tests on over 100 crystals, our DFT code's and VASP's mean charges of an element differed by 0.01 e in the median, and by about 0.3 e at most, in perchlorates, where our DFT code's match a calculation with all the electrons."}, "notes": ["Sites are numbered by element in the order of the structure's list, and are given only where an element's atoms differ by 0.05 e or more.", "A Bader charge is not an oxidation state: in a salt it's usually smaller, and in an alloy it also counts how the atoms share the space.", "Our own script averages the atoms' charges, and gives any maximum of the density on a bond between two like atoms of a non-metal or metalloid to those atoms.", "The remaining notes are on the crystal's structure and ground state.", "r²SCAN binds monovalent Cu in oxides too weakly against divalent Cu and the metal, by about 0.1 eV for each Cu atom in our test against measurement. So it makes Cu₂O unstable against CuO and Cu, though the real one is stable.", "Without a U, the gap in r²SCAN+rVV10 of a compound with moments on an open d shell can be several times too narrow.", "r²SCAN+rVV10 can choose the wrong magnetic order, or give one to a crystal that really has none."], "caution": "The crystal's structure or ground state is in some doubt; see the notes after the results.", "values": {"mean_charges_e": {"Cu": 1.19, "H": 0.03, "C": 0.14, "O": -1.17}, "charges_of_unlike_sites_e": {"H1": 0.0, "H2": 0.05, "H3": 0.08, "H4": -0.01, "H5": 0.03, "H6": 0.12, "H7": 0.0, "H8": 0.01, "H9": -0.01, "H10": 0.05, "H11": 0.0, "C1": -0.02, "C2": -0.03, "C3": 0.07, "C4": -0.02, "C5": 0.0, "C6": -0.03, "C7": -0.02, "C8": 0.76, "C9": -0.03, "C10": 0.74}, "mean_basin_volumes_Å3": {"Cu": 11.8, "H": 6.8, "C": 9.6, "O": 14.9}}, "structure": {"cell": {"a": 4.944, "b": 6.943, "c": 13.443, "alpha": 77.75, "beta": 85.51, "gamma": 69.62}, "sites": [["Cu", "1a", 0, 0, 0], ["H", "2i", 0.1042, 0.1134, 0.6183], ["H", "2i", 0.08, 0.6071, 0.2728], ["H", "2i", 0.1746, 0.5304, 0.836], ["H", "2i", 0.0772, 0.5096, 0.4062], ["H", "2i", 0.2039, 0.8076, 0.7073], ["H", "2i", 0.196, 0.4877, 0.0501], ["H", "2i", 0.2283, 0.711, 0.5267], ["H", "2i", 0.2679, 0.9558, 0.4729], ["H", "2i", 0.4033, 0.5049, 0.3429], ["H", "2i", 0.4094, 0.2795, 0.7412], ["H", "2i", 0.4727, 0.2789, 0.5527], ["C", "2i", -0.0056, 0.1617, 0.2482], ["C", "2i", 0.0114, 0.3261, 0.1714], ["C", "2i", 0.1257, 0.815, 0.3656], ["C", "2i", 0.1738, 0.5969, 0.3452], ["C", "2i", 0.1978, 0.9611, 0.2746], ["C", "2i", 0.2283, 0.3379, 0.101], ["C", "2i", 0.2969, 0.8006, 0.4587], ["C", "2i", 0.4031, 0.0319, 0.857], ["C", "2i", 0.4623, 0.8816, 0.2274], ["C", "2i", 0.5129, 0.8179, 0.9166], ["O", "2i", 0.1565, 0.147, 0.8868], ["O", "2i", 0.3499, 0.7748, 0.9913]], "relaxed_in": "r²SCAN+rVV10", "starting_structure": "a measured one from the Crystallography Open Database"}, "ground_state": {"method": "r²SCAN+rVV10", "program": "our DFT code", "energy_above_hull_meV_per_atom": 184, "magnetic_order": "ferromagnetic", "kind_of_order_is_decided_in_this_method": false}, "notes_on_the_results": {"notes": ["The basins leave out 2% of the cell, where the density is under 0.001 electrons per bohr³.", "The remaining notes are on the crystal's structure and ground state.", "Its volume ends 8% smaller than in the measured structure from which it began. The calculation leaves out thermal and zero-point expansion.", "The magnetic order is undecided, since the lowest states are too close to rank with confidence."]}, "run_times": {"this_property": ["Our DFT code, r²SCAN+rVV10 single point with Bader charges (47 atoms, 112 k-points, spin-polarised): 76 s on 16 vCPUs (AMD EPYC)."]}}